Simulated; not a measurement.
{"material": "GaN with Sr on 12.5% of the cation sites and Zr on 12.5% of the cation sites, stress-free", "series": ["GaN with 6 X on cation sites and 6 Zr on cation sites, in a cell of 48 formula units, stress-free: the element X changes", "GaN with 6 Sr on cation sites and 6 X on cation sites, in a cell of 48 formula units, stress-free: the element X changes", "GaN with n Sr on cation sites and n Zr on cation sites, in a cell of 48 formula units, stress-free: the number n changes"], "method": "Plane-wave PAW DFT in our DFT code, with static nuclei, in a neutral periodic cell of 48 formula units, Ga36Sr6Zr6N48. Structures were searched with the learned potential PET-MAD, which also proposed the steps, and relaxed on r²SCAN+rVV10's forces at the k-point (¼, ¼, ¼). Values in r²SCAN, PBEsol and LDA are each relaxed again in that functional, on its own lattice, and HSE06's are single points on the r²SCAN+rVV10 structures. Energies, gaps and charges are taken on four k-points that include Γ, after a search for lower electronic states, which also tries spin in the main method, and in the others if the gap is narrow. A gap is between the last filled and the first empty level there, a defect's included. The smooth cutoff is centred at 570 eV, or 510 eV in HSE06. The cell's size and c/a are free, and it keeps its hexagonal or cubic shape. The cations are in one fixed quasi-random arrangement. Coordinations are Hoppe's effective ones, with their weighted bond lengths. The layered structure is the wurtzite's own cell, relaxed with each column's mean buckling held at zero, so it needn't be a minimum. Rock salt and zinc blende have a quasi-random arrangement of their own. Two cells' levels are lined up by the mean electrostatic potential at their N atoms. There is no vibrational, surface or interface energy.", "known_errors": ["The checks against measurements give mean differences, for r²SCAN+rVV10 unless another method is named. Our marks were set beforehand. A value's is in brackets, and changes between compositions or stresses have to be within 50% of their size, with 80% going the right way.", "The lattice constant a, against AlScN and GaScN films: 0.8% off on 13 values (mark 1%); the changes are 31% off; 9 of 9 go the right way. This met our marks.", "The ratio c/a, against AlScN, AlBN, GaScN and ZnMgO films: 0.9% off on 20 values (mark 1.5%); the changes are 33% off; 12 of 12 go the right way. This met our marks.", "The HSE06 gap, against AlScN, AlBN, AlYN and ZnMgO films: 12% off on 13 values (mark 10%); the changes are 39% off; 7 of 8 go the right way. This missed our marks.", "The dopant's share past which rock salt is lower than wurtzite, against where it first appears in films: 33% off on 4 values (mark 25%). This missed our marks. It's 49% against 35 to 40% in AlScN, 37% against 58% in ZnMgO, and 19% against 30% in AlCrN.", "Other dopants weren't checked, nor the effects of vacancies or strain.", "VASP's r²SCAN+rVV10 differs by 1% on 7 energies (of 339 meV per formula unit on average).", "In undoped crystals, on 33 energies (of 350 meV per formula unit on average), the differences from the RPA are 3% for r²SCAN+rVV10, 5% for r²SCAN, 9% for PBEsol, 6% for LDA and 4% for HSE06.", "A doped cell's stress-free phases are searched twice, the second time harder. So a lower form may remain.", "Another quasi-random arrangement of the dopants changed 36 energies between phases by 5% on average, and 27 meV per formula unit at most."], "energy_over_the_wurtzite_phase_meV_per_formula_unit": {"layered hexagonal (held flat)": {"r²SCAN+rVV10": 325.9, "r²SCAN": 332.9, "PBEsol": 300.0, "LDA": 308.6, "HSE06": 330.2, "methods_agree_on_the_sign": "yes"}, "zinc blende": {"r²SCAN+rVV10": 42.6, "r²SCAN": 43.2, "PBEsol": 38.2, "LDA": 37.9, "HSE06": 48.2, "methods_agree_on_the_sign": "yes"}}, "lowest_of_these": {"r²SCAN+rVV10": "wurtzite", "r²SCAN": "wurtzite", "PBEsol": "wurtzite", "LDA": "wurtzite", "HSE06": "wurtzite"}, "changes": {"from": "GaN, stress-free", "the layered hexagonal (held flat) phase's energy over the wurtzite phase's, in meV per formula unit": {"r²SCAN+rVV10": -164.3, "r²SCAN": -162.5, "PBEsol": -168.1, "LDA": -178.4, "HSE06": -159.5, "methods_agree_on_the_sign": "yes"}, "the zinc blende phase's energy over the wurtzite phase's, in meV per formula unit": {"r²SCAN+rVV10": 28.9, "r²SCAN": 29.2, "PBEsol": 26.6, "LDA": 27.1, "HSE06": 29.3, "methods_agree_on_the_sign": "yes"}, "the wurtzite phase's gap, in eV": {"r²SCAN+rVV10": -1.19, "r²SCAN": -1.16, "PBEsol": -1.04, "LDA": -1.15, "HSE06": -1.28, "methods_agree_on_the_sign": "yes"}, "the wurtzite phase's last filled and first empty levels, in eV": {"HSE06": [0.61, -0.67]}}, "phases": {"wurtzite": {"search": "PET-MAD relaxed 51 starts, of which 51 kept this phase, and r²SCAN+rVV10 refined 2.", "r²SCAN+rVV10": {"a_A": 3.335, "c_A": 5.316, "c_over_a": 1.594, "mean_u": 0.3825, "least_and_most_buckling_of_a_column_A": [0.24, 0.8], "volume_per_cation_site_A3": 25.6, "by_element": {"Ga": {"coordination": 3.9, "bond_A": 1.962, "bader_charge_e": 1.63}, "Zr": {"coordination": 4.0, "bond_A": 2.076, "bader_charge_e": 2.28}, "Sr": {"coordination": 4.1, "bond_A": 2.407, "bader_charge_e": 1.44}, "N": {"coordination": 3.5, "bond_A": 1.981, "bader_charge_e": -1.69}}}, "r²SCAN": {"a_A": 3.343, "c_A": 5.33}, "PBEsol": {"a_A": 3.336, "c_A": 5.318}, "LDA": {"a_A": 3.305, "c_A": 5.269}, "gap_eV": {"r²SCAN+rVV10": 1.18, "r²SCAN": 1.2, "PBEsol": 0.85, "LDA": 0.98, "HSE06": 1.98}}, "layered hexagonal (held flat)": {"r²SCAN+rVV10": {"a_A": 3.48, "c_A": 4.778, "c_over_a": 1.373, "mean_u": 0.5, "least_and_most_buckling_of_a_column_A": [0.0, 0.0], "volume_per_cation_site_A3": 25.05, "by_element": {"Ga": {"coordination": 3.6, "bond_A": 1.968, "bader_charge_e": 1.64}, "Zr": {"coordination": 4.5, "bond_A": 2.121, "bader_charge_e": 2.33}, "Sr": {"coordination": 4.7, "bond_A": 2.407, "bader_charge_e": 1.42}, "N": {"coordination": 3.3, "bond_A": 1.995, "bader_charge_e": -1.7}}}, "r²SCAN": {"a_A": 3.481, "c_A": 4.828}, "PBEsol": {"a_A": 3.485, "c_A": 4.765}, "LDA": {"a_A": 3.456, "c_A": 4.709}, "gap_eV": {"r²SCAN+rVV10": 1.28, "r²SCAN": 1.32, "PBEsol": 0.82, "LDA": 0.98, "HSE06": 2.1}, "last_filled_and_first_empty_levels'_shifts_from_the_wurtzite_phase_eV": {"HSE06": [-0.2, -0.07]}}, "rock salt": {"search": "PET-MAD relaxed 27 starts, of which 0 kept this phase, and r²SCAN+rVV10 refined 2.", "not_found": "In r²SCAN+rVV10 it distorted past our own limit of 0.40 Å rms. It ended 0.55 Å rms from that lattice's sites. That end lies at +425.9 meV per formula unit from the wurtzite phase."}, "zinc blende": {"search": "PET-MAD relaxed 51 starts, of which 51 kept this phase, and r²SCAN+rVV10 refined 2.", "r²SCAN+rVV10": {"a_A": 4.676, "volume_per_cation_site_A3": 25.56, "by_element": {"Ga": {"coordination": 3.9, "bond_A": 1.967, "bader_charge_e": 1.61}, "Zr": {"coordination": 3.9, "bond_A": 2.065, "bader_charge_e": 2.25}, "Sr": {"coordination": 4.0, "bond_A": 2.4, "bader_charge_e": 1.44}, "N": {"coordination": 3.6, "bond_A": 1.984, "bader_charge_e": -1.67}}}, "r²SCAN": {"a_A": 4.688}, "PBEsol": {"a_A": 4.678}, "LDA": {"a_A": 4.635}, "gap_eV": {"r²SCAN+rVV10": 1.3, "r²SCAN": 1.3, "PBEsol": 0.91, "LDA": 1.05, "HSE06": 2.14}, "last_filled_and_first_empty_levels'_shifts_from_the_wurtzite_phase_eV": {"HSE06": [-0.24, -0.09]}}}, "r²SCAN+rVV10_structure_of_the_wurtzite_phase": {"cell_A": [[10.004, 0.0, 0.0], [0.0, 11.551, 0.0], [0.0, 0.0, 10.632]], "fractional_positions": {"Ga": "0.9968 0.9995 0.9964; 0.1566 0.2570 0.0027; 0.9991 0.1620 0.2493; 0.1571 0.4105 0.2507; 0.9957 0.9995 0.5028; 0.1471 0.2607 0.4990; 0.9897 0.1690 0.7460; 0.1508 0.4168 0.7454; 0.9976 0.4985 0.9940; 0.9978 0.6706 0.2594; 0.1588 0.9267 0.2635; 0.9908 0.5023 0.5067; 0.1513 0.7536 0.5031; 0.9884 0.6643 0.7425; 0.1560 0.9089 0.7453; 0.3274 0.1793 0.2606; 0.5070 0.4106 0.2627; 0.5122 0.2517 0.4941; 0.3242 0.4933 0.0192; 0.5082 0.7373 0.0018; 0.5103 0.9273 0.2650; 0.5166 0.7489 0.4990; 0.5095 0.8981 0.7434; 0.8356 0.2504 0.9904; 0.6735 0.1583 0.2599; 0.6775 0.9949 0.5063; 0.8348 0.2447 0.5034; 0.6721 0.1644 0.7363; 0.8383 0.4151 0.7479; 0.6733 0.5012 0.9996; 0.8348 0.7489 0.9917; 0.8381 0.9242 0.2566; 0.6817 0.5023 0.5062; 0.8379 0.7544 0.5043; 0.6832 0.6679 0.7451; 0.8446 0.9137 0.7465", "Zr": "0.1435 0.7484 0.0052; 0.5056 0.2654 0.0151; 0.3317 0.6718 0.2373; 0.3239 0.4890 0.4810; 0.8413 0.4103 0.2471; 0.6764 0.6733 0.2464", "Sr": "0.3371 0.9969 0.0021; 0.3393 0.0104 0.4923; 0.3159 0.1583 0.7421; 0.5047 0.4107 0.7456; 0.3355 0.6783 0.7582; 0.6705 0.0006 0.9810", "N": "0.0001 0.0031 0.1859; 0.1553 0.2515 0.1892; 0.9959 0.1634 0.4347; 0.1351 0.4189 0.4297; 0.0006 0.0068 0.6875; 0.1241 0.2662 0.6773; 0.9979 0.1662 0.9367; 0.1615 0.4211 0.9412; 0.0068 0.5093 0.1834; 0.1536 0.7603 0.2019; 0.9923 0.6621 0.4403; 0.1364 0.9061 0.4376; 0.9937 0.5026 0.6906; 0.1311 0.7546 0.6813; 0.9849 0.6539 0.9310; 0.1414 0.9058 0.9323; 0.3341 0.0076 0.2372; 0.5090 0.2479 0.2127; 0.3262 0.2256 0.4348; 0.5236 0.4213 0.4452; 0.3330 0.9536 0.7114; 0.5184 0.2232 0.6643; 0.3308 0.2051 0.9629; 0.4975 0.4381 0.9751; 0.3319 0.4863 0.2152; 0.5063 0.7621 0.1918; 0.3319 0.6744 0.4381; 0.5357 0.9012 0.4386; 0.2992 0.4859 0.6621; 0.5379 0.7455 0.6726; 0.3264 0.6607 0.0046; 0.5023 0.8733 0.9193; 0.6725 0.0005 0.2080; 0.8333 0.2405 0.1826; 0.6759 0.1619 0.4406; 0.8353 0.4115 0.4406; 0.6783 0.9954 0.6956; 0.8315 0.2521 0.6866; 0.6684 0.2028 0.9179; 0.8360 0.4159 0.9435; 0.6681 0.4974 0.1920; 0.8468 0.7585 0.1847; 0.6819 0.6619 0.4367; 0.8380 0.9153 0.4422; 0.7009 0.5129 0.6837; 0.8370 0.7538 0.6869; 0.6745 0.6597 0.9450; 0.8619 0.8994 0.9273"}}, "notes_on_the_results": {"doubts": ["In the r²SCAN+rVV10 relaxation's own k-point and electronic state, the zinc blende phase lies at 40.2 meV per formula unit, and not 42.6."]}, "run_times": ["one phase's search with PET-MAD, and its r²SCAN+rVV10 relaxations in our DFT code, 6 runs (96 atoms): 129 to 689 s each on 8 vCPUs (AMD EPYC 9755, Intel Xeon).", "one route's r²SCAN+rVV10 relaxations and elastic bands in our DFT code, with starts and steps from PET-MAD (96 atoms): 802 s on 8 vCPUs (AMD EPYC 9755).", "r²SCAN+rVV10 single points in our DFT code, with a search for lower electronic states and Bader charges (96 atoms): 1,306 s on 8 vCPUs (AMD EPYC 9755).", "the phases, bands and saddle relaxed again in r²SCAN, in our DFT code, with steps from PET-MAD (96 atoms): 701 s on 8 vCPUs (AMD EPYC 9755).", "r²SCAN single points in our DFT code, with a search for lower electronic states (96 atoms): 386 s on 8 vCPUs (AMD EPYC 9755).", "the phases, bands and saddle relaxed again in PBEsol, in our DFT code, with steps from PET-MAD (96 atoms): 785 s on 8 vCPUs (AMD EPYC 9755).", "PBEsol single points in our DFT code, with a search for lower electronic states (96 atoms): 111 s on 8 vCPUs (AMD EPYC 9755).", "the phases, bands and saddle relaxed again in LDA, in our DFT code, with steps from PET-MAD (96 atoms): 821 s on 8 vCPUs (AMD EPYC 9755).", "LDA single points in our DFT code, with a search for lower electronic states (96 atoms): 89 s on 8 vCPUs (AMD EPYC 9755).", "HSE06 single points in our DFT code, with a search for lower electronic states (96 atoms): 145 s on one H100."]}